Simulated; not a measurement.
{"formula": "Ti3O3N2", "space_group": "Cmc2_1", "property": "lattice thermal conductivity", "of": {"temperature_K": 600}, "method": {"name": "the phonons' Boltzmann equation with three-phonon, four-phonon and isotope scattering, and wave-like tunnelling between branches, on forces from r²SCAN", "program": "The DFT code, phono3py 4.13 and FourPhonon 1.3, with our own scripts for the force constants", "known_error": "In our test of r²SCAN near 300 K on 7 crystals with such strongly damped phonons, it was typically a factor of 1.4 from the measured value, and mostly too low."}, "notes": ["The crystal is taken as perfectly ordered, and any mixing of its elements on one kind of site, as in a solid solution, would usually lower the conductivity, and greatly if their masses differ widely.", "The conductivity is a mean over directions, for the perfect lattice as it is at 0 K, whether or not that survives to this temperature.", "The force constants were fitted to the forces in 86 randomly displaced supercells, with Born charges found by perturbation theory with r²SCAN.", "The strongest bonds set the cubic forces' share, which says little of a loosely held atom.", "The carriers' medians are weighted by the heat that each mode carries, and that of the free path needn't be the product of the other two. These medians follow whichever modes still carry the heat, so more scattering can raise them.", "Branches are counted from the lowest at each wavevector.", "The phonons' mesh has 550 wavevectors, and a listed mode's share of the heat is that of all its equivalent wavevectors together. The modes nearest Γ also stand for the longer waves that the mesh misses, so their shares, and those of the lowest frequencies, depend on the mesh.", "Tunnelling between branches is in the conductivity, and is left out of the shares of the heat and of the medians.", "An element's sites are numbered in the order in which the structure lists them.", "Wavevectors q are in the reciprocal axes of the conventional cell.", "The remaining notes are on the crystal's structure and ground state.", "The gap in r²SCAN is typically 20 to 30% too narrow, by our tests."], "caution": "Some of these results are doubtful; see the notes after them.", "values": {"conductivity_W_per_m_K": 4.4, "conductivity_by_axis_W_per_m_K": {"a": 4.8, "b": 4.0, "c": 4.4}, "isotopically_pure_conductivity_W_per_m_K": 4.4, "conductivity_in_100_nm_grains_W_per_m_K": 3.5, "conductivity_by_axis_within_one_100_nm_grain_W_per_m_K": {"a": 3.9, "b": 3.1, "c": 3.4}, "frequency_below_which_heat_is_carried_in_100_nm_grains_cm-1": {"50%": 98, "90%": 352}, "percent_of_heat_by_the_lowest_three_branches_in_100_nm_grains": 65, "lattice_thermal_diffusivity_mm2_per_s": 1.3, "isochoric_heat_capacity_MJ_per_m3_K": 3.28, "heat_carriers": {"median_free_path_nm": 21, "median_speed_km_per_s": 4.1, "median_lifetime_ps": 3.8, "percent_of_heat_capacity_that_carries_half_the_heat": 0.38}, "frequency_below_which_heat_is_carried_cm-1": {"50%": 77, "90%": 299}, "percent_of_heat_by_frequency_cm-1": {"0 to 50": 26, "50 to 100": 38, "100 to 150": 15, "150 to 200": 3, "200 to 250": 4, "250 to 300": 4, "300 to 350": 3, "350 to 400": 2, "400 to 450": 1, "over 450": 4}, "percent_of_heat_by_branch": {"1": 33, "2": 26, "3": 15, "4": 3, "5": 2, "6": 0, "7 to 48": 19}, "modes_that_carry_the_most_heat": [{"branch": 1, "at": "q = (0, 1/5, 1/5)", "equivalent_wavevectors": 4, "frequency_cm-1": 43, "speed_km_per_s": 4.7, "lifetime_ps": 29, "percent_of_heat": 4.7}, {"branch": 1, "at": "q = (0, 1/5, 0)", "equivalent_wavevectors": 2, "frequency_cm-1": 24, "speed_km_per_s": 3.5, "lifetime_ps": 89, "percent_of_heat": 4.6}, {"branch": 1, "at": "q = (1/11, 0, 0)", "equivalent_wavevectors": 2, "frequency_cm-1": 29, "speed_km_per_s": 3.8, "lifetime_ps": 60, "percent_of_heat": 4.6}, {"branch": 2, "at": "q = (0, 0, 1/5)", "equivalent_wavevectors": 2, "frequency_cm-1": 36, "speed_km_per_s": 5.2, "lifetime_ps": 40, "percent_of_heat": 4.4}, {"branch": 2, "at": "q = (1/11, 0, 0)", "equivalent_wavevectors": 2, "frequency_cm-1": 42, "speed_km_per_s": 4.9, "lifetime_ps": 27, "percent_of_heat": 3.5}, {"branch": 2, "at": "q = (1/11, 1/5, 1/5)", "equivalent_wavevectors": 8, "frequency_cm-1": 63, "speed_km_per_s": 4.9, "lifetime_ps": 9.7, "percent_of_heat": 3.3}, {"branch": 3, "at": "q = (0, 1/5, 0)", "equivalent_wavevectors": 2, "frequency_cm-1": 62, "speed_km_per_s": 9.1, "lifetime_ps": 7.5, "percent_of_heat": 2.6}, {"branch": 2, "at": "q = (0, 1/5, 1/5)", "equivalent_wavevectors": 4, "frequency_cm-1": 52, "speed_km_per_s": 5.3, "lifetime_ps": 11, "percent_of_heat": 2.3}], "heat_capacity_weighted_anharmonic_linewidth_percent_of_frequency": 6.3, "cubic_forces_at_classical_thermal_displacements_percent_of_harmonic": 19, "four_phonon_percent_of_heat_carrying_phonons_scattering": 14, "tunnelling_percent_of_conductivity": 25}, "structure": {"cell": {"a": 3.74, "b": 9.86, "c": 9.971}, "sites": [["Ti", "4a", 0, 0.1339, 0], ["Ti", "4a", 0, 0.1345, 0.3908], ["Ti", "4a", 0, 0.1946, 0.6954], ["O", "4a", 0, 0.0454, 0.8222], ["O", "4a", 0, 0.246, 0.1805], ["O", "4a", 0, 0.3139, 0.5188], ["N", "4a", 0, 0.0463, 0.5585], ["N", "4a", 0, 0.3029, 0.8645]], "relaxed_in": "r²SCAN", "starting_structure": "a calculated one from the Materials Project"}, "ground_state": {"method": "r²SCAN", "program": "dft", "energy_above_hull_meV_per_atom": 60, "magnetic_order": "none"}, "notes_on_the_results": {"notes": ["The conductivity would be 13% higher without four-phonon scattering, and unchanged in the relaxation-time approximation.", "Our own correction for the longest sound waves, which phono3py's mesh samples poorly, gives 13% of the conductivity.", "The grains' walls are taken to scatter every phonon. The conductivity in grains includes 1.1 W/(m K) of tunnelling, which was calculated again with the walls' scattering added to the modes' widths. The values by axis within one grain include tunnelling.", "Tunnelling isn't calculated again for the mean values without four-phonon scattering and with one isotope of each element, but is held at 1.1 W/(m K).", "By the fitted force constants, the lowest optical mode at Γ is 130 cm⁻¹, moving the atoms mostly along b, with 60% of its kinetic energy on Ti (31% on Ti2 and 29% on Ti1), 22% on O (12% on O3) and 18% on N; and the lowest mode of the waves that double the cell, at q = (0, 0, 1/2), is 80 cm⁻¹, moving the atoms mostly along b, with 67% of its kinetic energy on Ti (23% on Ti3 and 23% on Ti1), 21% on O and 12% on N. A mode can be low because its atoms are heavy, so these shares needn't show which atom is held most loosely.", "At 600 K its phonons are strongly damped. Heat then also shifts their frequencies, which is left out, and can change the value by a third or more.", "A separate calculation of its harmonic spectrum, by frozen waves, found no imaginary mode at its own wavevectors.", "The remaining notes are on the crystal's structure and ground state.", "Another structure of this formula, one from the Materials Project in space group Cm, lies 49 meV per atom below the crystal."]}, "run_times": {"this_property": ["Drawing of randomly displaced supercells: 2 s on 4 vCPUs (Intel Xeon).", "r²SCAN single point, 84 runs: from 7 s (48 atoms, 12 k-points) to 21 s (80 atoms, 8 k-points) on 16 vCPUs (AMD EPYC), summing to 17 min.", "r²SCAN single point, 6 runs (48 atoms): from 13 s (2×2×2 k-mesh) to 16 s (8 k-points) on 4 vCPUs (AMD EPYC), summing to 92 s.", "r²SCAN DFPT permittivity and Born charges with their ground state (16 atoms, 80 k-points, further k-points of its own for the field's response): 15 s on 16 vCPUs (AMD EPYC).", "phono3py and FourPhonon, phonon Boltzmann transport with three-phonon scattering and randomly sampled four-phonon processes, after a fit of force constants to given forces (16 atoms, 550 three-phonon q-points): 4.4 min on 16 vCPUs (Intel Xeon).", "Together these used 5.8 vCPU-hours."]}}